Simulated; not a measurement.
{"formula": "LiSr4Mo3O12", "space_group": "Im-3m", "property": "electric field gradients and quadrupole couplings", "method": {"name": "r²SCAN+U (U = 2.7 eV on Mo)", "program": "dft", "known_error": "In our tests on 74 crystals, none a known magnet or with a U, 83 quadrupole couplings lay typically 10% from the measured ones, but small ones can be far off, and in four salts with nearly degenerate d orbitals Fe's Mössbauer splittings were mostly 1.6 to 3 times too large."}, "notes": ["The gradients are for atoms at rest. Vzz is the tensor's principal value of largest size. A coupling is the size of eQVzz/h, for the isotope's tabulated quadrupole moment Q (Stone, IAEA, INDC(NDS)-0833, 2021). A site's number counts its element's sites in the structure's order.", "The gradients are those of the magnetic state, whose order, uneven filling of the orbitals or slight distortion can give a site a gradient or an asymmetry that the structure's symmetry forbids. Where it makes a site's atoms differ, the largest is given. An NQR line leaves out the hyperfine field of that order, which would split it.", "The remaining notes are on the crystal's structure and ground state.", "The gap in r²SCAN+U may be too narrow, but a U on Mo or W can also open a gap in a crystal that is really a metal.", "r²SCAN+U can choose the wrong magnetic order, or give one to a crystal that really has none.", "A U can give moments to a compound with one d electron that really has none, as it does the metal SrVO₃, and VO₂, whose ions really pair."], "caution": "The crystal's structure or ground state is in some doubt; see the notes after the results.", "structure": {"cell": {"a": 7.969}, "sites": [["Li", "2a", 0, 0, 0], ["Sr", "8c", 0.25, 0.25, 0.25], ["Mo", "6b", 0, 0.5, 0.5], ["O", "12d", 0.25, 0, 0.5], ["O", "12e", 0.2651, 0, 0]], "relaxed_in": "r²SCAN+U (U = 2.7 eV on Mo)", "starting_structure": "a calculated one from the Alexandria database"}, "values": {"sites": {"Li": {"Vzz_1e21_V_per_m2": 0.0}, "Sr": {"Vzz_1e21_V_per_m2": -1.16, "asymmetry": 0.0, "isotope": "87Sr", "quadrupole_coupling_size_MHz": 8.59, "highest_NQR_line_MHz": 1.43}, "Mo": {"Vzz_1e21_V_per_m2": -9.16, "asymmetry": 0.0, "isotope": "95Mo", "quadrupole_coupling_size_MHz": 4.87, "highest_NQR_line_MHz": 1.46}, "O1": {"Vzz_1e21_V_per_m2": 4.92, "asymmetry": 0.0, "Vzz_axis": "along ⟨100⟩ (towards a neighbouring Mo)", "isotope": "17O", "quadrupole_coupling_size_MHz": 3.05, "highest_NQR_line_MHz": 0.914}, "O2": {"Vzz_1e21_V_per_m2": -3.09, "asymmetry": 0.0, "Vzz_axis": "along ⟨100⟩ (towards a neighbouring Mo)", "isotope": "17O", "quadrupole_coupling_size_MHz": 1.91, "highest_NQR_line_MHz": 0.573}}}, "ground_state": {"method": "r²SCAN+U", "program": "dft", "energy_above_hull_meV_per_atom": 11, "magnetic_order": "ferromagnetic"}, "notes_on_the_results": {"notes": ["By Löwdin's projections, O1's p orbital along the axis of Vzz holds 1.57 electrons, and the two across it 1.71 each on average; O2's p orbital along the axis of Vzz holds 1.68 electrons, and the two across it 1.62 each on average. These counts move charge from anions to cations, so they compare only between sites with like neighbours, and to about 0.03 electron. In our tests an imbalance of under 0.2 electron followed the gradient poorly.", "The remaining notes are on the crystal's structure and ground state.", "The electrons with a U may settle in several states, and this is the lowest that a search found in this cell."]}, "run_times": {"this_property": ["r²SCAN+U single point with electric field gradients (20 atoms, 256 k-points, spin-polarised): 46 s on 4 vCPUs (Intel Xeon).", "r²SCAN+U single point (20 atoms, 256 k-points, spin-polarised): 72 s on 4 vCPUs (Intel Xeon).", "Together these used 7.9 vCPU-minutes."]}}